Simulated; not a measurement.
{"subject": "Diffusion of one Au adatom on Si(111), with one F on each top Si atom", "series": ["Adatoms on Si(111), with one F on each top Si atom, in which the adatom changes"], "substrate": "The cell has F₉H₉Si₅₄ and one adatom, in 11.53 × 11.53 Å at 120°, and is 25.6 Å high. The slab was cut from the bulk crystal, with 3 bilayers and an H-capped back. The lowest bilayer and its H are held. Its lattice constants are r²SCAN+rVV10's. The full, ordered layer is an idealised ending. The clean slab was relaxed in each semilocal method, also from one random shake, which found nothing lower by over 0.02 eV.", "method": {"r²SCAN+rVV10": "Plane-wave PAW in the DFT code, with a cutoff of 570 eV (the middle of a smooth one), 2 × 2 k-points centred on Γ, Gaussian smearing of 0.01 eV extrapolated to zero, and a dipole correction. Spin is collinear, with a free moment. Each site and saddle is converged to 0.03 eV/Å on DFT's own forces, and each saddle's DFT curvature along its path is negative or nearly zero, unless a doubt says otherwise. Forces had an SCF tolerance of 1e-6 eV an atom, which is looser than the default. Each energy had the default, and the program's search for lower electronic states.", "rev-vdW-DF2": "Converged in the same way in the same cell, with a cutoff of 510 eV. r²SCAN+rVV10's points didn't give its barriers, so it had a search of its own, from those paths.", "PBEsol": "Converged in the same way in the same cell, with a cutoff of 510 eV. r²SCAN+rVV10's points didn't give its barriers, so it had a search of its own, from those paths.", "HSE06+D3(BJ)": "Single points on r²SCAN+rVV10's structures, at 510 eV, with the search for lower electronic states. D3 has its published weights, under which its coefficients can jump along a path, so the barriers are HSE06's without it. Only each route's highest saddle was repeated.", "search": "The learned potential PET-MAD-S v1.6.0, corrected to this case's 40 r²SCAN+rVV10 points, proposed the structures. From 8 unlike places it found 3 sites and traced 3 paths between sites. Exchange with the surface's atoms isn't covered. Every energy here is DFT's, but which sites a saddle joins, and the stability of each point in other directions, rest on that corrected potential. Two uncorrected potentials also relaxed starts on and between the surface's caps. DFT tried 2 proposals of theirs, which gave no site under the lowest until then. Routes that stop at a minimum beneath the surface weren't sought.", "left_out": "The energies have no zero-point or thermal part, and no spin–orbit coupling. The cell is neutral, and the surface has no defects but those named."}, "known_errors": ["Against 87 measured barriers on flat faces, mostly of metals, r²SCAN+rVV10's median error is 26% (0.08 eV), more often too high than too low, which misses our mark of 20%. Between cases that share an adatom or a substrate and differ by over 0.1 eV, it has the right order in 169 of 186 pairs, with a mean error of 47% of the mean difference. The measurements have errors too, and those of different laboratories sometimes differ severalfold. Only 9 of them aren't on metals (Ge(001), Si(001), TiO2(110), graphene), and there the median error is 31% (0.09 eV), or 26% in PBEsol.", "Against 26 measured adsorption energies of metal atoms, nearly all on metals, r²SCAN+rVV10's median error is 26% (0.53 eV; always guessing the measured median gives 15%), and it binds too strongly in 21. That misses our mark of 10%.", "A harder search from other starts, begun on another potential, was made for 19 random cases of this sort (4 slower ones, on the less symmetric faces above all, had not ended, and may do worse). It changed 1 of 18 barriers by over 0.03 eV (+0.12 eV), and 3 more had a value in only one of the searches. Rearranged structures are only met by chance, and it met one over 0.1 eV below the usual search's lowest in 4 of those cases. In one its lowest site was 0.1 eV (3%) lower.", "Thicker or wider slabs of this sort weren't tried with an adatom."], "meanings": "An adsorption energy is from the clean slab and the free atom, and is negative where the atom binds. A barrier for hopping is the highest saddle on the lowest route that was found from the adatom's lowest site to a copy of it, less that site's energy. A structure counts as rearranged, and not as a site, if an atom of the slab has left its place, or if the adatom lies over 2 Å below where it would touch the slab from above (by covalent radii). The capping F isn't counted in that height, so a site may lie between the caps or under them. At a site no such F has come off the slab.", "doubts": ["Some of these results are doubtful; see the notes after them."], "energies_eV": {"barrier for hopping, in the easiest direction": {"r²SCAN+rVV10": 0.045, "rev-vdW-DF2": 0.921, "PBEsol": 0.243}, "adsorption energy": {"r²SCAN+rVV10": -1.095, "rev-vdW-DF2": -0.95, "PBEsol": -1.465, "HSE06+D3(BJ)": -0.639}, "adsorption energy in the rearranged structure": {"r²SCAN+rVV10": -1.396}}, "not_found": ["HSE06 has no barrier for hopping in the easiest direction, as it puts the saddle's structure 0.091 eV below the site's."], "agreement_between_methods": ["The barrier for hopping spans 0.876 eV among these 3 methods, or 217% of their mean size.", "The adsorption energy spans 0.826 eV among these 4 methods, or 80% of their mean size.", "They agree on the sign of each energy that more than one of them gives."], "routes_in_r²SCAN+rVV10": {"barrier for hopping, in the easiest direction": "Routes of this height span the whole plane. On the corrected potential one of them has 1 move, of 3.8 Å, and advances by (-1.9, 3.3) Å."}, "sites_and_saddles_in_r²SCAN+rVV10": {"lowest site": {"nearest_neighbours_A": "3 Si at 2.45, 3 Si at 2.57", "height_over_the_clean_slab's_outermost_atom_A": -1.09, "most_displaced_atom_of_the_slab": "F, by 0.59 Å", "adatom's_Hirshfeld_moment_muB": 0.14, "cell's_moment_muB": 0.5, "atoms_around_the_adatom_A": "Au 0.00 0.00 0.00; Si -2.09 1.20 -0.46; Si 2.09 1.20 -0.46; Si 0.00 -2.41 -0.46; Si 0.00 2.28 -1.18; Si 1.98 -1.14 -1.18; Si -1.98 -1.14 -1.18; F 2.44 1.40 1.11; F -2.44 1.40 1.10; F 0.00 -2.81 1.10; Si 0.00 2.22 -3.56; Si 1.92 -1.11 -3.56; Si -1.92 -1.11 -3.56"}, "saddle of the hop": {"energy_over_the_lowest_site_eV": 0.045, "nearest_neighbours_A": "3 Si at 2.54, 3 Si at 2.78", "height_over_the_clean_slab's_outermost_atom_A": -0.61, "most_displaced_atom_of_the_slab": "F, by 0.60 Å", "adatom's_Hirshfeld_moment_muB": 0.19, "cell's_moment_muB": 0.5, "highest_filled_and_lowest_empty_level_at_the_sampled_k_points_from_the_vacuum_eV": {"HSE06+D3(BJ)": [-6.47, -6.14]}, "adatom's_rough_share_of_the_motion_along_the_path": 0.84, "atoms_around_the_adatom_A": "Au 0.00 0.00 0.00; Si 2.04 1.18 -0.95; Si 0.00 -2.36 -0.95; Si -2.04 1.18 -0.95; Si 0.00 2.24 -1.65; Si 1.94 -1.12 -1.65; Si -1.94 -1.12 -1.65; F 2.44 1.41 0.60; F -2.44 1.41 0.60; F 0.00 -2.82 0.60"}, "rearranged structure": {"energy_over_the_lowest_site_eV": -0.301, "nearest_neighbours_A": "1 Si at 2.26, 1 Si at 2.54", "height_over_the_clean_slab's_outermost_atom_A": 0.04, "most_displaced_atom_of_the_slab": "F, by 1.78 Å, with its neighbours 1 Si at 1.62 Å", "adatom's_Hirshfeld_moment_muB": 0.26, "cell's_moment_muB": 1.0, "highest_filled_and_lowest_empty_level_at_the_sampled_k_points_from_the_vacuum_eV": {"r²SCAN+rVV10": [-5.85, -5.34]}, "atoms_around_the_adatom_A": "Au 0.00 0.00 0.00; Si 0.01 1.93 -1.17; Si 0.01 -0.90 -2.37; F -1.88 -2.12 -0.07; F 1.91 -2.12 -0.07; F 0.01 3.09 -0.04; Si -1.90 -2.05 -1.69; Si 1.92 -2.04 -1.69; Si -1.93 2.44 -2.37; Si 1.95 2.44 -2.37; F -3.82 1.29 -0.01; F 3.84 1.28 -0.01"}}, "in_the_other_searches": {"rev-vdW-DF2": {"lowest site": {"nearest_neighbours_A": "1 Si at 2.64, 2 Si at 2.65", "size_of_the_adatom's_moment_muB": 0.0}, "saddle of the easiest hop": {"nearest_neighbours_A": "1 F at 4.37", "size_of_the_adatom's_moment_muB": 0.99}}, "PBEsol": {"lowest site": {"nearest_neighbours_A": "3 Si at 2.45, 3 Si at 2.53", "size_of_the_adatom's_moment_muB": 0.09}, "saddle of the easiest hop": {"nearest_neighbours_A": "1 Si at 2.38, 1 Si at 2.54, 1 F at 2.68, 1 Si at 2.69", "size_of_the_adatom's_moment_muB": 0.31}}}, "clean_surface": {"band_edges_on_a_Γ_centred_3x3_mesh_from_the_vacuum_eV": {"r²SCAN+rVV10": [-6.69, -5.53], "HSE06+D3(BJ)": [-7.07, -5.48]}, "the_same_at_the_k_points_of_the_adatom's_runs,_which_can_miss_the_edges": {"r²SCAN+rVV10": [-6.69, -5.53], "HSE06+D3(BJ)": [-7.07, -5.47]}}, "free_atom": {"moment_muB": {"r²SCAN+rVV10": 1.0, "rev-vdW-DF2": 1.0, "PBEsol": 1.0, "HSE06+D3(BJ)": 1.0}}, "notes_on_the_results": {"doubts": ["rev-vdW-DF2 converged on a lower saddle than the one given, which the search's last paths don't include, so it may have missed a lower route.", "The search met a structure in which the atom has gone beneath the surface, or displaced or reacted with its atoms, and which is 0.30 eV lower in r²SCAN+rVV10 and 0.15 eV lower in rev-vdW-DF2. So any barriers are those of a metastable adatom, and the barrier to that structure, which wasn't calculated, may be lower.", "In r²SCAN+rVV10 and rev-vdW-DF2 a path between sites that is lower than the hop leads down into a rearranged structure, on the corrected potential. It wasn't counted as a hop, so the atom may well sink or react before it hops, and no rates are given.", "In r²SCAN+rVV10 the lowest site and saddle of the hop have partly filled or nearly touching levels, so the energy and moment there may depend on the cell and the k-mesh, and no polaron was sought.", "For the lowest site, the program warned in HSE06+D3(BJ) that the state's uneven filling of the k-points may be an artefact of exact exchange.", "In HSE06+D3(BJ) the lowest site has partly filled or nearly touching levels, so the energy and moment there may depend on the cell and the k-mesh, and no polaron was sought."]}, "run_times": ["r²SCAN+rVV10 relaxation of a clean slab (72 atoms): 74 s on 16 vCPUs (AMD EPYC).", "search for sites and paths on the learned potential PET-MAD-S v1.6.0 (73 atoms): 146 s on 8 vCPUs (AMD EPYC).", "r²SCAN+rVV10 single points that steer the search in the DFT code, 12 runs (73 atoms): 45 to 225 s each on 16 vCPUs (AMD EPYC, AMD EPYC 9755, Intel Xeon, Intel Xeon 6975P-C).", "search for sites and paths on the learned potential PET-MAD-S v1.6.0, corrected to the DFT points so far, 12 runs (73 atoms): 145 to 1,412 s each on 8 vCPUs (AMD EPYC, Intel Xeon).", "r²SCAN+rVV10 points that settle a minimum, and its search for lower states, in the DFT code, 4 runs (73 atoms): 200 to 747 s each on 16 vCPUs (AMD EPYC, Intel Xeon).", "r²SCAN+rVV10 points that settle a saddle, and its search for lower states, in the DFT code (73 atoms): 2,214 s on 16 vCPUs (AMD EPYC).", "search for sites between the caps, on the learned potential PET-MAD-S v1.6.0 (73 atoms): 65 s on 16 vCPUs (AMD EPYC).", "search for sites between the caps, on the learned potential PET-OMat-S v1.0.0 (73 atoms): 47 s on 16 vCPUs (AMD EPYC).", "r²SCAN+rVV10 single point of a clean slab, with the search for lower states, in the DFT code (72 atoms): 52 s on 16 vCPUs (AMD EPYC).", "r²SCAN+rVV10 states of a free atom in the DFT code (1 atoms): 41 s on 8 vCPUs (AMD EPYC).", "r²SCAN+rVV10 single point of a clean slab, for its band edges, in the DFT code (72 atoms): 9 s on one H200.", "r²SCAN+rVV10 single points for the adatom's vibrations in the DFT code, 2 runs (73 atoms): 170 to 520 s each on 16 vCPUs (AMD EPYC, Intel Xeon).", "rev-vdW-DF2 relaxation of a clean slab, 2 runs (72 atoms): 16 to 64 s each on 16 vCPUs (AMD EPYC).", "rev-vdW-DF2 single point of a clean slab, with the search for lower states, in the DFT code (72 atoms): 41 s on 16 vCPUs (AMD EPYC).", "rev-vdW-DF2 states of a free atom in the DFT code (1 atoms): 26 s on 8 vCPUs (AMD EPYC).", "rev-vdW-DF2 points that settle a minimum, and its search for lower states, in the DFT code, 4 runs (73 atoms): 134 to 468 s each on 16 vCPUs (AMD EPYC, Intel Xeon).", "rev-vdW-DF2 points that settle a saddle, and its search for lower states, in the DFT code, 7 runs (73 atoms): 117 to 479 s each on 16 vCPUs (AMD EPYC, Intel Xeon).", "rev-vdW-DF2 single points that steer the search in the DFT code, 12 runs (73 atoms): 35 to 79 s each on 16 vCPUs (AMD EPYC, AMD EPYC 9755, Intel Xeon, Intel Xeon 6975P-C).", "PBEsol relaxation of a clean slab, 2 runs (72 atoms): 12 to 57 s each on 16 vCPUs (AMD EPYC).", "PBEsol single point of a clean slab, with the search for lower states, in the DFT code (72 atoms): 44 s on 16 vCPUs (AMD EPYC).", "PBEsol states of a free atom in the DFT code (1 atoms): 11 s on 8 vCPUs (AMD EPYC).", "PBEsol points that settle a minimum, and its search for lower states, in the DFT code, 2 runs (73 atoms): 136 to 146 s each on 16 vCPUs (AMD EPYC).", "PBEsol points that settle a saddle, and its search for lower states, in the DFT code, 2 runs (73 atoms): 162 to 186 s each on 16 vCPUs (AMD EPYC, Intel Xeon).", "PBEsol single points that steer the search in the DFT code, 3 runs (73 atoms): 40 to 89 s each on 16 vCPUs (AMD EPYC, AMD EPYC 9755, Intel Xeon).", "HSE06+D3(BJ) single point of a clean slab, with the search for lower states, in the DFT code (72 atoms): 25 s on one H200.", "HSE06+D3(BJ) states of a free atom in the DFT code (1 atoms): 36 s on 8 vCPUs (AMD EPYC).", "HSE06+D3(BJ) single point of a clean slab, for its band edges, in the DFT code (72 atoms): 13 s on one H200.", "HSE06+D3(BJ) single points, with the search for lower states, in the DFT code (73 atoms): 62 s on one H100."]}